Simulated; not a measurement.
{"formula": "Ag2AlBO4", "space_group": "I-4", "property": "band gap", "method": {"name": "HSE06, without phonons or spin–orbit coupling, but for the values that name the coupling", "program": "dft", "known_error": "In our tests on 80 compounds of Cu or Ag, HSE06 missed the measured gap by 0.35 eV on average, and was usually too narrow."}, "notes": ["Coordinates of k are in the reciprocal axes of the conventional cell."], "structure": {"cell": {"a": 4.837, "c": 7.427}, "sites": [["Ag", "2a", 0, 0, 0], ["Ag", "2c", 0, 0.5, 0.25], ["Al", "2b", 0, 0, 0.5], ["B", "2d", 0, 0.5, 0.75], ["O", "8g", 0.1141, 0.2762, 0.6354]], "relaxed_in": "r²SCAN", "starting_structure": "a calculated one from the Alexandria database"}, "values": {"band_gap_eV": 2.48, "gap_type": "indirect", "valence_top_at": "zone-boundary point k = (0.5, 0, 0.5)", "conduction_bottom_at": "Γ", "least_direct_gap_eV": 2.87, "least_direct_gap_at": "Γ", "band_gap_with_spin_orbit_eV": 2.44}, "ground_state": {"method": "r²SCAN", "program": "dft", "energy_above_hull_meV_per_atom": 71, "band_gap_eV": 1.33, "magnetic_order": "none"}, "notes_on_the_results": {"notes": ["The gap with spin–orbit coupling is HSE06's, less the 0.04 eV that the coupling takes from the gap in r²SCAN on this structure."]}, "run_times": {"this_property": ["HSE06 single point with band energies (8 atoms, 6×6×6 k-mesh, bands at 2 k-points): 18 s on 16 vCPUs (AMD EPYC).", "r²SCAN+SOC single point with band energies (8 atoms, 5×5×5 k-mesh, with a search for the band edges over many further k-points): 9 s on 16 vCPUs (Intel Xeon).", "Together these used 7.2 vCPU-minutes.", "Of these, the runs added for a study of the band edges with spin–orbit coupling (methods run: r²SCAN+SOC) used 2.4 vCPU-minutes.", "A calculation may also rest on runs that weren't added for it."]}}